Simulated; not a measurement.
{"formula": "Ba6Re2ON6", "space_group": "R-3", "property": "lattice thermal conductivity", "of": {"temperature_K": 600}, "method": {"name": "the phonons' Boltzmann equation with three-phonon, four-phonon and isotope scattering but none by electrons, and wave-like tunnelling between branches, on forces from r²SCAN", "program": "The DFT code, phono3py 4.13 and FourPhonon 1.3, with our own scripts for the force constants", "known_error": "In our tests near 300 K, some in PBEsol, crystals that were too anharmonic for this method or had imaginary modes came out at 0.3 to 4 times the measured value."}, "notes": ["The crystal is taken as perfectly ordered, and any mixing of its elements on one kind of site, as in a solid solution, would usually lower the conductivity, and greatly if their masses differ widely.", "In r²SCAN the crystal has no gap, or one of under 0.1 eV. Heat that electrons carry, which is most of a good metal's, is left out, and so is their scattering of phonons. In our test, InAs, InSb and black phosphorus, whose calculated gaps are under 0.1 eV, came within 13% of their measured conductivities. Cu, TiC and θ-TaN came within 15% of the lattice's part in published calculations that have that scattering, but W was 4 times as high. Al was about 2 to 3.5 times as high as published even without it. TiN, HfN, TaC and NbC, which were checked for their high values, were 4 to 9 times as high as published lattice parts.", "The supercells' electrons are smeared by 0.2 eV, which weakens any anomaly that comes from the Fermi surface.", "Wavevectors q are in the reciprocal axes of the conventional cell.", "The values leave out spin–orbit coupling."], "caution": "Some of these results are doubtful; see the notes after them.", "values": {"conductivity_W_per_m_K": null}, "structure": {"cell": {"a": 8.131, "c": 17.414}, "sites": [["Ba", "18f", 0.0152, 0.4311, 0.7483], ["Re", "6c", 0, 0, 0.2502], ["O", "3a", 0, 0, 0], ["N", "18f", 0.0058, 0.2253, 0.2486]], "relaxed_in": "r²SCAN", "starting_structure": "a calculated one from the Materials Project"}, "ground_state": {"method": "r²SCAN", "program": "dft", "energy_above_hull_meV_per_atom": 2, "magnetic_order": "none", "kind_of_order_is_decided_in_this_method": false}, "notes_on_the_results": {"notes": ["The conductivity isn't settled, since in displacements as large as thermal motion's at 600 K the cubic forces are 33.5% of the harmonic ones, and we trust force constants of the lattice at rest only up to 30%. The fitted force constants give no imaginary phonon.", "Its phonons' widths are on average 12.0% of their frequencies, where we trust this perturbation theory only up to 8%. Without four-phonon scattering, whose calculated rates are unsure once they are so high, the mean width would be 6.2%. The solution itself came to 0.84 W/(m K), as a mean over directions. That and the figures below may be far off, and count as no values. In our tests, crystals that were too anharmonic mostly came out at 0.4 to 0.9 times their measured conductivities, but CuI at 4 times. The force constants were fitted to the forces in 92 randomly displaced supercells, without the long-range forces of Born charges, which need a gap.", "By direction, the solution came to 0.96 W/(m K) in the plane of a and b, and 0.61 along c.", "The heat capacity is 1.78 MJ/(m³ K). In displacements as large as classical thermal motion's, the cubic forces are 33% of the harmonic ones. The strongest bonds set that figure, which says little of a loosely held atom. Over all the modes, most of which carry little heat, the phonons' widths are on average 12.0% of their frequencies, and would be 6.2% without four-phonon scattering. Four-phonon collisions make 16% of the scattering of those that carry the heat.", "Half of the heat is carried by phonons below 35 cm⁻¹, and nine tenths below 82, in a spectrum that reaches 888 and whose widest gap runs from 325 to 766. Half is carried by free paths of over 10 nm, in modes that hold 0.72% of the heat capacity. Half is carried by phonons that are faster than 2.0 km/s, and half by those that live longer than 4.8 ps. These medians follow whichever modes still carry the heat, so more scattering can raise them.", "By frequency, in steps of 20 cm⁻¹ from zero, the shares of the heat are 18, 41, 26, 5, 3 and 3%, with 4% above 120. By branch, counted from the lowest at each wavevector, the first 6 carry 28, 30, 25, 1, 1 and 0%, and the other 39 together 14%.", "These are the 8 modes with the largest shares of the heat on this mesh of 441 wavevectors, each with its number of equivalent wavevectors, its frequency, speed and lifetime, and their joint share: branch 3 at q = (1/7, 0, 0), ×6, 28 cm⁻¹, 4.0 km/s, 9.0 ps, 7.0%; branch 2 at q = (1/7, 0, 0), ×6, 16 cm⁻¹, 2.4 km/s, 20 ps, 5.8%; branch 1 at q = (1/7, 0, 0), ×6, 12 cm⁻¹, 1.9 km/s, 28 ps, 4.9%; branch 3 at q = (0, 1/7, 1/3), ×6, 33 cm⁻¹, 3.4 km/s, 7.5 ps, 3.6%; branch 3 at q = (1/7, 0, 1/3), ×6, 35 cm⁻¹, 3.7 km/s, 6.4 ps, 3.6%; branch 2 at q = (0, 1/7, 1/3), ×6, 22 cm⁻¹, 2.4 km/s, 12 ps, 2.7%; branch 1 at q = (1/7, 0, 1/3), ×6, 18 cm⁻¹, 2.0 km/s, 12 ps, 2.1%; branch 2 at q = (0, 0, 1/3), ×2, 12 cm⁻¹, 1.8 km/s, 31 ps, 1.7%. The modes nearest Γ also stand for the longer waves that the mesh misses, so their shares, and those of the lowest frequencies, depend on the mesh. The four-phonon rates are sampled at random, so the lifetime and share of a mode that is scattered mostly that way can be far off.", "It would be 17% higher without four-phonon scattering, the same with one isotope of each element, and the same by relaxation times. Tunnelling between modes gives 26% of it, or 0.22 W/(m K), which is left out of the shares of the heat above. Our own correction for the longest sound waves, which phono3py's mesh samples poorly, gives 12% of the conductivity. In grains of 100 nm, whose walls scatter every phonon, it is 0.74 W/(m K), or 88% as much. That includes 0.22 W/(m K) of tunnelling, which was calculated again with the walls' scattering added to the modes' widths. Of the heat in those grains, tunnelling aside, half is carried below 37 cm⁻¹ and nine tenths below 90, and the lowest three branches carry 80%. With tunnelling, the conductivity within such a grain is 0.84 W/(m K) along a, 0.84 along b and 0.53 along c. Tunnelling isn't calculated again for the mean values without four-phonon scattering and with one isotope of each element, but is held at 0.22 W/(m K).", "By the fitted force constants, the lowest optical mode at Γ is 58 cm⁻¹, with 92% of its kinetic energy on Ba; and the lowest mode of the waves that double the cell, at q = (1/2, 0, 1/2), is 41 cm⁻¹, moving the atoms mostly along c, with 75% of its kinetic energy on Ba and 19% on Re. A mode can be low because its atoms are heavy, so these shares needn't show which atom is held most loosely.", "At 600 K its phonons are strongly damped. Heat then also shifts their frequencies, which is left out, and can change the value by a third or more.", "A separate calculation of its harmonic spectrum, by frozen waves, found no imaginary mode at its own wavevectors.", "The remaining notes are on the crystal's structure and ground state.", "No moments are counted, by the atomic spheres and the net moment, but the run that gives the ground state's energy is spin-polarised, which the real crystal may not be. Its spin density's absolute value adds up to 0.08 μB per atom. Other results here may be for a state without spin. A rougher run with a net moment of 2 μB held in the primitive cell lay 9.1 meV per atom lower, so a state with moments probably lies lower.", "The ground state's Fermi level lies about 0.3 eV above a gap of about 2.3 eV, with 2 electrons between them for every 15 atoms."]}, "run_times": {"this_property": ["Drawing of randomly displaced supercells: 1 s on 4 vCPUs (AMD EPYC).", "r²SCAN single point, 96 runs: from 20 s (60 atoms, 9 k-points) to 2.5 min (75 atoms, 40 k-points) on 16 vCPUs (AMD EPYC), summing to 72 min.", "phono3py and FourPhonon, phonon Boltzmann transport with three-phonon scattering and randomly sampled four-phonon processes, after a fit of force constants to given forces (15 atoms, 441 three-phonon q-points): 3.6 min on 16 vCPUs (AMD EPYC).", "Together these used 20 vCPU-hours."]}}